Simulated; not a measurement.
{"formula": "Fe4Rh", "space_group": "R-3m", "property": "magnetic moments under pressure", "method": {"name": "r²SCAN, from cells of slightly less and more volume with the shape and atoms relaxed, at 0 K", "program": "dft", "known_error": "In our tests of r²SCAN on three strongly magnetic metals, the net moment's fall with pressure was within 12% of the measured one in two of them, but three times too small in YFe₂, and in 29 crystals whose d ln m/d ln V was 1 or more, another meta-GGA found no magnetic order in half, and typically differed by a factor of two in the rest."}, "notes": ["The remaining notes are on the crystal's structure and ground state.", "Another structure of this formula, one from Alexandria in space group I4/m, lies 6 meV per atom below the crystal.", "r²SCAN puts the magnetic metals Cr, Fe and Co too low in energy beside many of their compounds, so one that has been made can seem unstable, most of all where that element is among its competing phases.", "r²SCAN can give a metal moments that are too large, or that the real one lacks, and can choose the wrong order."], "caution": "The crystal's structure or ground state is in some doubt; see the notes after the results.", "values": {"log_moment_slope_with_log_volume": 0.34, "hydrostatic_bulk_modulus_GPa": 201}, "structure": {"cell": {"a": 4.113, "c": 12.735}, "sites": [["Fe", "6c", 0, 0, 0.1991], ["Fe", "6c", 0, 0, 0.4027], ["Rh", "3a", 0, 0, 0]], "relaxed_in": "r²SCAN", "starting_structure": "a calculated one from the Alexandria database"}, "ground_state": {"method": "r²SCAN", "program": "dft", "energy_above_hull_meV_per_atom": 13, "magnetic_order": "ferromagnetic"}, "notes_on_the_results": {"notes": ["With 2% less and more volume (steps of 0.02 in ln V), and the shape and atoms relaxed, in the same magnetic order, the pressure changes by +4.21 and −3.83 GPa, which is a bulk modulus of 201 GPa. Each 1% of volume changes a by 0.30% and c by 0.41%.", "The integral of the spin density's size, which is 2.71 μB per atom, changes by −0.69% when squeezed and by +0.66% when stretched, so d ln m/d ln V is 0.34. The net moment changes by −0.043 and +0.040 μB per formula unit.", "The remaining notes are on the crystal's structure and ground state.", "The ground state leaves out spin–orbit coupling, which is strong on Rh, and can change or remove the moments, and with them the order and any gap."]}, "run_times": {"this_property": ["r²SCAN relaxation in a fixed cell, 5 runs (5 atoms, 1,600 k-points, spin-polarised): from 8 s (1 step) to 18 s (2 steps) on 16 vCPUs (Intel Xeon), summing to 62 s."]}}